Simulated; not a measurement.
{"step": "Al(C2H5)* → Al* + C2H5*", "face": "RhAl(110)", "about": "Part of a network of reactions for the thermal atomic layer deposition of RhAl on itself. The slab was cut from the crystal at rev-vdW-DF2's lattice (a = 2.990 Å), and is 6.4 Å thick, with its lowest 50% of atoms held and Al and Rh outermost. In rev-vdW-DF2 it had the lowest surface energy of 8 endings of 5 low-index faces that aren't polar, each in its smallest cell, at chemical potentials midway between those of the film's equilibria with its two neighbouring solids. In rev-vdW-DF2's tests of this slab with Cl, CO and an adatom, a finer k-mesh than the energies' moved an energy of adsorption by up to 0.04 eV (2.3%), a wider cell (where the site was the same) by 0.009 eV (0.5%), and more held layers by 0.06 eV (3.7%), where the percentages are of those energies' mean size.", "method": "Plane-wave PAW DFT in our DFT code. rev-vdW-DF2 made the structures and vibrations, from starts that learned potentials proposed, and r²SCAN+rVV10, optB88-vdW and RPBE are single points on those structures. optB88-vdW is close kin to rev-vdW-DF2, so their agreement shows little, and RPBE has no dispersion, so it binds large fragments too weakly. A star marks what is adsorbed. Each fragment is alone in its cell on a clean face, where a film that grows is crowded and rough. Energies are electronic, with no zero-point energy unless they say so. The slab is Al32Rh32, with its lowest 32 atoms held, in a cell of 1.01 nm² by 25 Å, with a dipole correction. Its k-mesh is 2×2 shifted for structures and 3×3 for energies, which are extrapolated from a Gaussian smearing of 0.2 eV. Each energy had a search for lower electronic states. rev-vdW-DF2's also tested for a magnet, and the other methods have spin only where it found one. Wavenumbers are with the slab held still, so by the reduced mass the stretch of a bond to one of its atoms is too low, by up to about half where that atom is much the lighter. Reactants and products are each at their lowest found, and apart, from runs that aren't among those timed here. Atoms count as bonded within 1.22 times the sum of their covalent radii plus 0.1 Å, and hollows of different stacking aren't told apart.", "search": "The learned potential PET-MAD began 18 scans and 40 guesses with the bonds half made, and refined the lowest, which it also tried at 24 other places. Another learned potential climbed from 32 copies of the lowest tops. DFT tried 2 of the lowest paths, and a lower one may exist. Moves between sites and conformers are taken to be faster than the step. One calculator jumped between all these structures, which is the likely cause of any warning on its trajectory's energy.", "known_errors": ["Against 15 barriers of small molecules on Ru, Rh, Ir and NiAl, derived from measurements (three are those of functionals that match molecular beams, one of them RPBE), the mean absolute error was 0.41 eV (46% of the mean size) in rev-vdW-DF2, 0.50 (55%) in r²SCAN+rVV10, 0.35 (39%) in optB88-vdW and 0.16 (18%) in RPBE. On average rev-vdW-DF2 put the 7 from the gas 0.56 eV (77%) too low, the 5 splittings on the surface 0.29 eV (31%) too low and the 3 recombinations 0.28 eV (22%) too high. In rev-vdW-DF2, 29 differences between them of over 0.2 eV (0.87 on average) were 58% off, and 86% had the right sign. So rev-vdW-DF2 missed our pass mark (0.2 eV and 25%, with differences under 50% off and 85% right in sign). RPBE met it. Trends between faces are barely tested. No measured case had a halogen, a precursor or a large ligand, or was on Mo or a silicide.", "In all 26 whole reactions that were checked against tabulated enthalpies (of metal halides, carbonyls and RuO₄), all four methods put the way from the gaseous precursor to the film too far uphill, by a mean 1.6 to 1.9 eV a molecule (47% to 57% of the mean size). Their spread doesn't show this error, and how it's shared among the steps is unknown.", "A random 162 steps were searched again on PET-MAD alone, about three times as hard and from another seed. In rev-vdW-DF2 its top was over 0.1 eV lower (about 14% of a typical barrier) in 24, and that much higher in 11. Only 10 of the lower ones were converged saddles that lead to the products, and those were at most 0.5 eV lower.", "As a test of the program alone, VASP made r²SCAN+rVV10 single points on the same structures for 1099 steps of smaller fragments without spin. Its barriers differed from our DFT code's by a mean 0.004 eV (0.6% of their mean size), and by at most 0.03."], "outcome": "The top is a saddle that was converged on DFT's forces, with a negative curvature along its mode. DFT relaxations from its two sides gave the structures before and after it. Those could stop at 0.05 eV/Å, so either may be a shelf and no true minimum.", "top_above_the_reactants_eV": {"rev-vdW-DF2": 1.36, "r²SCAN+rVV10": 1.44, "optB88-vdW": 1.38, "RPBE": 1.83, "range": "0.47 eV, 31% of their mean size (0.08 eV without RPBE)"}, "reaction_energy_eV": {"rev-vdW-DF2": 0.88, "r²SCAN+rVV10": 1.0, "optB88-vdW": 0.92, "RPBE": 1.27, "range": "0.39 eV, 38% of their mean size (0.12 eV without RPBE)", "signs": "agree"}, "rates": {"about": "By transition-state theory, at kT/h over the highest in free energy of the top and the two sides, with no tunnelling, diffusion or count of equivalent paths. Where two fragments meet, a constant is per site, and is to be multiplied by both coverages. The adsorbate's atoms vibrate harmonically on a rigid slab, with imaginary modes and those under 50 cm⁻¹ raised to that, which understates the entropy of what is loosely bound.", "°C": [200, 300, 400], "forward": {"rev-vdW-DF2_zero_point_change_to_the_top_eV": -0.07, "rev-vdW-DF2_prefactor_over_the_top_at_300_°C_per_s": "8.1e+11", "log10_rate_constant_per_s": {"rev-vdW-DF2": [-1.9, 0.6, 2.3], "r²SCAN+rVV10": [-2.7, -0.2, 1.6], "optB88-vdW": [-2.1, 0.4, 2.1], "RPBE": [-6.9, -3.6, -1.3], "range": [5.0, 4.2, 3.6], "range_without_RPBE": [0.8, 0.8, 0.7]}}, "backward": {"rev-vdW-DF2_zero_point_change_to_the_top_eV": -0.05, "rev-vdW-DF2_prefactor_over_the_top_at_300_°C_per_s": "1.5e+12", "log10_rate_constant_per_s": {"rev-vdW-DF2": [7.6, 8.5, 9.0], "r²SCAN+rVV10": [8.1, 8.8, 9.3], "optB88-vdW": [7.8, 8.6, 9.1], "RPBE": [6.8, 7.7, 8.4], "range": [1.3, 1.1, 0.9], "range_without_RPBE": [0.5, 0.3, 0.3]}}}, "in_rev-vdW-DF2": {"apart": {"Al(C2H5)*": "Al to 2 Al and 2 Rh", "Al*": "Al to 2 Al and 2 Rh", "C2H5*": "C to 1 Rh"}, "along_the_path": {"before": {"eV_against_the_top_on_the_structures_mesh": -1.32, "parting_Al1–C2_Å": 1.97, "bonded": "Al to 2 Al and 2 Rh"}, "top": {"eV_against_the_top_on_the_structures_mesh": 0.0, "parting_Al1–C2_Å": 2.69, "bonded": "Al to 2 Al and 2 Rh; C to 1 Al"}, "after": {"eV_against_the_top_on_the_structures_mesh": -0.19, "parting_Al1–C2_Å": 3.37, "bonded": "Al to 2 Al and 2 Rh; C to 1 Al and 1 Rh"}}, "at_the_top": {"bonds_to_the_slab_Å": {"Al1–Rh(s)": [2.4, 2.41], "Al1–Al(s)": [2.69, 2.92], "C2–Al(s)": [2.12]}, "own_bonds_Å": {"C2–H3": 1.12, "C2–H4": 1.12, "C2–C5": 1.53, "C5–H6": 1.1, "C5–H7": 1.11, "C5–H8": 1.1}, "bader_charge_e": 0.39, "bader_charges_e": {"Al1": 1.12, "C2": -0.63, "H3": -0.01, "H4": -0.08, "C5": 0.02, "H6": -0.0, "H7": -0.01, "H8": -0.02}, "work_function_eV": {"clean": 5.05, "with_it": 4.43}, "d_band_centre_of_the_bonded_atoms_when_clean_eV": -1.61, "largest_move_of_a_slab_atom_Å": 0.15, "wavenumbers_cm-1": "156i 72 84 147 191 205 234 290 361 482 835 920 979 1141 1163 1347 1348 1400 1432 2731 2750 2834 2931 2967", "structure_Å": "Al1 0.00 0.00 1.75; C2 -2.26 1.39 2.15; H3 -3.37 1.21 2.12; H4 -1.95 0.54 2.81; C5 -1.98 2.73 2.83; H6 -2.42 2.79 3.84; H7 -2.41 3.57 2.24; H8 -0.90 2.93 2.92; Al(s) -1.71 1.26 0.10; Al(s) 1.89 -1.30 -0.07; Rh(s) -0.76 -1.27 -0.14; Rh(s) 0.97 1.19 -0.11"}}, "run_times": ["a search for a fragment's poses with the learned potential PET-MAD (72 atoms): 306 s on 16 vCPUs (AMD EPYC).", "a search for a step's saddles with the learned potential PET-MAD (72 atoms): 804 s on 16 vCPUs (AMD EPYC).", "rev-vdW-DF2 search for a saddle and its ends in our DFT code, with the learned potential PET-MAD choosing the steps (72 atoms): 392 s on 16 vCPUs (AMD EPYC).", "rev-vdW-DF2 relaxation of a slab in our DFT code (64 atoms): 21 s on 16 vCPUs (AMD EPYC).", "rev-vdW-DF2 single point on a slab in our DFT code, with a search for lower electronic states, 3 runs (64 to 72 atoms): 12 to 163 s each on 16 vCPUs (AMD EPYC).", "r²SCAN+rVV10 single point on a slab in our DFT code, with a search for lower electronic states, 2 runs (64 to 72 atoms): 72 to 91 s each on 16 vCPUs (AMD EPYC).", "optB88-vdW single point on a slab in our DFT code, with a search for lower electronic states, 2 runs (64 to 72 atoms): 21 to 28 s each on 16 vCPUs (AMD EPYC).", "RPBE single point on a slab in our DFT code, with a search for lower electronic states, 2 runs (64 to 72 atoms): 18 to 35 s each on 16 vCPUs (AMD EPYC).", "searches for saddles and their ends with a learned potential, and not DFT (72 atoms): 23 s on one shared H100.", "rev-vdW-DF2 force constants of an adsorbate by finite differences in our DFT code, 2 runs (72 atoms): 229 to 254 s each on 16 vCPUs (AMD EPYC)."]}